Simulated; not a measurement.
{"formula": "Cu2SO4", "space_group": "Fddd", "property": "dielectric response", "method": {"name": "r²SCAN perturbation theory for the field, and r²SCAN+rVV10 finite displacements for the vibrations, at 0 K", "program": "dft", "known_error": "In our tests against measurements, in r²SCAN, electronic permittivities under 5, in transition metals' compounds, were typically 10% off (4 crystals), and static ones under 20 were 4% off (85, mostly measured at room temperature)."}, "notes": ["Our six compounds of Cu had electronic permittivities 15 to 38% too high.", "The indices and the reflectance, at normal incidence, hold well below the gap and above the vibrations, and the polarisability is by Clausius and Mossotti's relation. A single permittivity is a mean over directions, and the single index and the reflectance follow from the mean electronic permittivity. The principal indices are listed lowest first, and the birefringence is their spread.", "Tensors have x along a and y in the plane of a and b, and a Born tensor is that of the atom at its site's listed position, with a row for each direction of the field.", "The listed frequencies are harmonic, at Γ and transverse, with each degenerate set given once. Stability away from Γ wasn't calculated.", "The remaining notes are on the crystal's structure and ground state.", "r²SCAN binds monovalent Cu in oxides too weakly against divalent Cu and the metal, by about 0.1 eV for each Cu atom in our test against measurement. So it makes Cu₂O unstable against CuO and Cu, though the real one is stable.", "r²SCAN+rVV10 puts Cu's and Ag's filled d levels too high, so such a compound's gap is typically 0.8 to 1.5 eV too narrow, and can close."], "values": {"static_permittivity": 7.67, "electronic_permittivity": 3.76, "ionic_permittivity": 3.9, "refractive_index": 1.94, "principal_refractive_indices": [1.871, 1.914, 2.033], "birefringence": 0.162, "reflectance_below_the_gap": 0.102, "electronic_polarisability_Å3_per_formula_unit": 9.72, "static_permittivity_tensor": [[9.01, 0, 0], [0, 4.86, 0], [0, 0, 9.12]], "electronic_permittivity_tensor": [[4.13, 0, 0], [0, 3.66, 0], [0, 0, 3.5]], "born_charges_e": [{"site": "Cu", "mean": 1.2, "tensor": [[1.0, 0.03, 0], [-0.04, 1.42, 0], [0, 0, 1.17]]}, {"site": "S", "mean": 3.82, "tensor": [[3.77, 0, 0], [0, 4.38, 0], [0, 0, 3.31]]}, {"site": "O", "mean": -1.55, "tensor": [[-1.44, 0.37, -0.66], [0.55, -1.8, 0.47], [-0.58, 0.16, -1.41]]}], "infrared_active_frequencies_cm-1": [87, 98, 113, 120, 134, 227, 341, 433, 600, 601, 634, 1048, 1054, 1084], "permittivity_that_each_adds": [0.54, 0.0, 1.61, 0.01, 0.86, 0.06, 0.01, 0.09, 0.07, 0.06, 0.07, 0.16, 0.12, 0.23], "other_optical_frequencies_cm-1": [59, 70, 73, 96, 103, 118, 122, 131, 161, 184, 229, 347, 384, 385, 442, 533, 551, 604, 612, 644, 977, 996, 1068, 1108, 1121], "highest_polar_longitudinal_frequency_cm-1": 1184}, "structure": {"origin_choice": 2, "cell": {"a": 4.298, "b": 10.918, "c": 14.479}, "sites": [["Cu", "16g", 0.125, 0.125, 0.4303], ["S", "8a", 0.125, 0.125, 0.125], ["O", "32h", 0.0709, 0.2971, 0.4355]], "relaxed_in": "r²SCAN+rVV10", "starting_structure": "a calculated one from the Materials Project"}, "ground_state": {"method": "r²SCAN+rVV10", "program": "dft", "energy_above_hull_meV_per_atom": 86, "magnetic_order": "none"}, "notes_on_the_results": {"notes": ["Of the 3.90 that the ions add to the mean permittivity, 1.61 comes from the vibration at 113 cm⁻¹ (kinetic energy 44% O, 42% Cu and 15% S), 0.86 from that at 134 cm⁻¹ (51% O and 40% Cu) and 0.54 from that at 87 cm⁻¹ (55% Cu and 38% O). The polar vibrations' mean frequency, weighted by what each adds and taken over inverse squares, is 125 cm⁻¹.", "The lowest optical vibration's kinetic energy is 92% Cu, and the highest one's 56% O and 44% S.", "The structure's symmetry forbids piezoelectricity."]}, "run_times": {"this_property": ["r²SCAN+rVV10 finite-difference Γ-point phonons with their ground state (14 atoms, 160 k-points): 73 s on 16 vCPUs (AMD EPYC).", "r²SCAN DFPT permittivity and Born charges with their ground state (14 atoms, 160 k-points, further k-points of its own for the field's response): 26 s on 16 vCPUs (AMD EPYC).", "Together these used 26 vCPU-minutes."]}}